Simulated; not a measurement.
{"formula": "Zr2NiAs", "space_group": "Amm2", "property": "optical response and colour of a metal", "method": {"name": "r²SCAN", "program": "dft", "known_error": "In our tests on 21 metals, its reflectance near 633 nm missed the measured one by 4 percentage points in the median, but by 19 to 28 in copper, TiN and AuAl₂, and in an earlier test by 38 in VN."}, "notes": ["The spectrum is that of independent particles, without local fields or spin–orbit coupling. The free electrons' damping isn't calculated, but taken as 0.1 eV. The transitions between bands are smeared by 0.1 eV, and their lifetimes, which would smooth peaks and dips, are left out.", "A reflectance is a flat surface's at normal incidence, and the colour is that of its mirror reflection in daylight. They and ε are means over polarisations. The film is free-standing and has that mean ε, and the sunlight is AM1.5G. The sphere is far smaller than the wavelength, and a value for a range is a mean over photon energy. The dip is the lowest clear local minimum from 390 to 750 nm, and its place is only rough.", "The lowest plasmon is taken as the first energy at which ε₁ rises through zero with an ε₂ under 2, or under 5 if that zero is sharp. The strongest peak of energy loss can lie far higher. Over 8 eV ε₁ often grazes zero, so the plasmon can be many eV wide, and another zero could have counted. Its energy hasn't been tested against measurement."], "structure": {"cell": {"a": 3.758, "b": 3.714, "c": 10.1}, "sites": [["Zr", "2a", 0, 0, 0], ["Zr", "2b", 0.5, 0, 0.2961], ["Ni", "2a", 0, 0, 0.7263], ["As", "2b", 0.5, 0, 0.5766]], "relaxed_in": "r²SCAN", "starting_structure": "a calculated one from the Alexandria database"}, "values": {"unscreened_plasma_energy_of_free_electrons_eV": 3.2, "least_unscreened_plasma_energy_over_polarisations_eV": 2.53, "polarisation_of_plasmon_and_onset": "along a", "lowest_plasmon_eV": 17.77, "interband_onset_eV": null, "reflectance_percent": {"450 nm": 44, "550 nm": 53, "633 nm": 52, "650 nm": 51}, "permittivity_at_633_nm": {"ε1": 6.8, "ε2": 23}, "dip_in_reflectance": {"wavelength_nm": 740, "reflectance_percent": 49}, "interband_ε2": {"0.5 eV": 34, "0.75 eV": 44, "1 eV": 29, "1.25 eV": 20, "1.5 eV": 20, "2 eV": 23, "3 eV": 12, "5 eV": 12}, "colour_CIELAB": {"L*": 77, "a*": -1, "b*": 8, "C*": 8}, "sunlight_absorbed_by_an_opaque_piece_percent": 48, "daylight_through_a_10_nm_film_percent": 23, "width_of_hyperbolic_range_eV": 0.0, "absorption_of_a_small_sphere_in_water_um2_per_um3": {"400 to 700 nm": 15, "700 to 1350 nm": 5.5}, "mean_interband_ε2_from_800_to_2500_nm": 29}, "ground_state": {"method": "r²SCAN", "program": "dft", "energy_above_hull_meV_per_atom": 28, "magnetic_order": "none"}, "notes_on_the_results": {"notes": ["The free electrons' plasma energy is 3.20 eV (3.9 along a, 3.0 along b and 2.5 along c). The plasmon is given for light polarised along a, where the crystal conducts best. That polarisation's ε₁ first rises through zero at 0.55 eV, but with an ε₂ of 34 that is too damped to count as a plasmon. The lowest zero that is sharp, or has little loss, is the plasmon at 17.77 eV.", "Up to 8 eV, the mean ε₂ of the transitions between bands has a local peak of 45 at 0.8 eV. For light polarised along a, the ε₂ of the transitions between bands is already over 1 at 0.3 eV, the lowest energy that is looked at, so no onset is given. A clear window, in which it stays under 1 just above the plasmon, is looked for only where the plasmon lies under 5 eV.", "At 633 nm, depending on the polarisation, it reflects 55% along a, 52% along b and 48% along c, a contrast of 7 points.", "The absorption of a small sphere of it in water has no strong, clear peak between 0.5 and 5 eV, but rises to 43 μm² per μm³ by 5 eV. The sphere's plasmon needs ε₁ near −3.5 and a small ε₂.", "From 5.29 eV to 6.74 eV, ε₁ is negative for one polarisation and positive for another, and that is the widest of several such stretches. But to count as hyperbolic it has to be larger in size than ε₂ in both, and no such range is 0.05 eV wide. Within that stretch it comes nearest at 6.16 eV, where ε is −1.2 + 7.6i along a, −0.72 + 8.0i along b and 1.3 + 8.3i along c.", "The remaining notes are on the crystal's structure and ground state.", "The crystal lies 28 meV per atom above another structure of this formula, one built by analogy with a form of Zr₂NiP, in space group P2_1/m."]}, "run_times": {"this_property": ["r²SCAN single point with independent-particle optics (4 atoms, 864 k-points, 432-point k-mesh for the optics, 67 bands, k·p interpolation between the k-points): 60 s on 4 vCPUs (Intel Xeon)."]}}